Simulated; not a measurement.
{"material": "Mg₂La on β-Ga₂O₃(100)", "family": "contacts to zinc oxide and gallium oxide", "design": {"semiconductor": "beta-Ga2O3", "face": "(100)", "contact": "Mg2La"}, "name": "Mg₂La on β-Ga₂O₃(100)", "semiconductor": "beta-Ga2O3", "semiconductor_face": "(100)", "contact": "Mg2La", "contact_structure": "relaxed from COD 2206344", "contact_space_group": "Fd-3m", "spin": "none, so any magnetic order is left out", "terminating_element": null, "segregated_element": null, "method": "Periodic cells of alternating semiconductor and contact, each with two interfaces and its own orientation of the contact, which takes the strain. The learned potential PET-MAD chose each cell's endings and arrangement. The DFT code then relaxed all but the semiconductor's middle in r²SCAN (PAW, 480 eV). A barrier joins r²SCAN's Fermi level to the bulk's HSE06 band edges through the electrostatic potential in that middle. It and the interface energy are means of the cell's two interfaces. The interface energy is against the bulk semiconductor and the strained contact, whose strain energy is the learned potential's, at the chemical potentials given, which are in the middle of any range that is left free, and against the pure element for any added atoms. That with no reservoir has each cell at the potentials that favour it least, of those that the two crystals allow. A relaxation has settled once its forces are under 0.12 eV/Å and the next step promises under 0.03 eV, or once they are under 0.35 eV/Å and two steps have gained under 0.03 eV.", "check_against_measurements": {"summary": "This method failed its comparison with measurements on such contacts. Against published electron barriers of 28 contacts on ZnO and β-Ga₂O₃, it was 0.57 eV off (root mean square), and 0.28 eV too low on average. The difference between two contacts was 0.75 eV off, which is worse than the 0.25 eV of predicting none, as it makes barriers vary with the metal far more than measured ones do. Compounds and interface energies are unchecked. That comparison came before the search was made to favour stoichiometric faces, and a rerun of most of its cases was still worse than predicting none. The calculated gaps of ZnO and β-Ga₂O₃ are only 2.50 and 4.19 eV, against a measured 3.35 (as quoted in Allen's thesis, University of Canterbury, 2008) and 4.88 (as quoted by Mock et al., Physical Review B 96, 245205, 2017), so hole barriers are probably too low. So these values are this method's, and aren't known to be a real contact's.", "properties": {}}, "notes": ["every interface is clean and at 0 K; the search lets the outer 3 to 4 Å of each crystal mix, which for a reactive metal can take up most or all of the contact, as that may be only 11 Å thick", "the search is short and can miss the lowest arrangement, and the barriers have no image lowering or band bending", "the k-mesh is shifted to leave out the zone's centre, so states at a band's very edge aren't sampled; a negative barrier means that the Fermi level lies in the band, and its size is rough", "in choosing the cells, any more or less O than a stoichiometric face has was priced at whichever end of the semiconductor's range of chemical potentials favours it least"], "caution": "Some of these results are doubtful; see the notes after them.", "electron_barrier_eV": 0.2, "hole_barrier_eV": 3.99, "hse06_band_gap_eV": 4.19, "interface_energy_J_per_m2": -5.78, "interface_energy_with_no_reservoir_J_per_m2": -3.65, "values_are": "means over the cells", "cells_without_a_result": 0, "barrier_standard_error_eV": 0.4, "barrier_standard_error_is": "from the difference between a cell's two interfaces", "chemical_potentials_against_the_elements_eV": {"Ga": -2.61, "O": -1.74, "Mg": -0.12, "La": -0.23}, "cells": [{"contact_face": "(100)", "contact_strains_percent": [-2.3, -6.6], "area_angstrom2": 35.3, "formula": "Ga33La7Mg11O54", "electron_barrier_eV": 0.19, "hole_barrier_eV": 3.99, "interface_energy_J_per_m2": -5.71, "rough_electron_barriers_at_the_semiconductors_upper_and_lower_faces_from_the_field_in_its_middle_eV": [0.56, -0.17], "k_mesh": [6, 4, 1], "largest_force_eV_per_angstrom": 0.077, "relaxation_settled": true, "thickest_mixed_layer_angstrom": 4.5, "contact_atoms": 18, "contact_atoms_over_3.6_angstrom_from_the_semiconductors": 1, "structure_from_the_learned_potential": {"lattice_angstrom": [[0.0, 5.808, 0.0], [-6.077, 0.0, 0.0], [0.509, -0.883, 38.94]], "species": ["Ga", "Mg", "Ga", "O", "La", "La", "O", "O", "Mg", "Mg", "O", "O", "O", "O", "O", "Ga", "Ga", "Ga", "Ga", "O", "O", "O", "O", "Ga", "Ga", "Ga", "Ga", "O", "O", "O", "O", "O", "O", "O", "O", "Ga", "Ga", "Ga", "Ga", "O", "O", "O", "O", "Ga", "Ga", "Ga", "Ga", "O", "O", "O", "O", "O", "O", "O", "O", "Ga", "Ga", "Ga", "Ga", "O", "O", "O", "O", "Ga", "Ga", "Ga", "Ga", "O", "O", "O", "O", "O", "O", "O", "O", "Ga", "Ga", "Ga", "Ga", "O", "O", "O", "O", "Ga", "Ga", "Ga", "O", "La", "O", "Mg", "Mg", "O", "O", "La", "O", "O", "Mg", "Mg", "La", "Mg", "Mg", "La", "Mg", "Mg", "La"], "cartesian_positions_angstrom": [[-1.732, 3.628, -17.562], [-1.709, 0.976, -16.671], [-5.339, 5.224, -16.824], [-2.241, 0.703, -14.583], [-1.453, 4.291, -14.476], [-4.414, 1.503, -14.414], [-5.839, -0.036, -13.434], [0.005, 2.867, -13.328], [-1.161, 1.327, -13.037], [-4.775, 4.27, -12.893], [-3.14, 3.19, -13.144], [-4.568, 1.676, -11.07], [-1.514, 1.547, -11.115], [-4.587, 4.28, -10.969], [-1.48, 4.18, -11.028], [-3.031, 2.945, -10.937], [-0.01, 2.904, -10.734], [-4.558, 0.115, -10.025], [-1.516, -0.043, -10.034], [-3.032, 0.063, -9.041], [-6.082, 0.083, -9.031], [-3.03, 2.894, -8.983], [-6.082, 2.885, -8.881], [-1.549, 2.922, -7.851], [-4.526, 2.931, -7.865], [-3.039, 5.761, -7.04], [-6.077, 5.754, -7.043], [-1.525, 4.554, -7.051], [-4.551, 4.553, -7.049], [-1.528, 1.339, -6.911], [-4.547, 1.343, -6.922], [-3.039, 0.15, -5.078], [0.002, 0.149, -5.086], [-3.038, 2.77, -4.931], [0.0, 2.77, -4.931], [-1.519, 1.561, -4.864], [-4.557, 1.561, -4.864], [-3.038, 4.38, -4.054], [0.0, 4.38, -4.054], [-1.519, 4.423, -3.02], [-4.557, 4.423, -3.02], [-1.519, 1.426, -2.931], [-4.557, 1.426, -2.931], [0.0, 1.469, -1.897], [-3.038, 1.469, -1.897], [-1.519, 4.288, -1.087], [-4.557, 4.288, -1.087], [0.0, 3.079, -1.02], [-3.038, 3.079, -1.02], [0.0, 5.69, -0.913], [-3.038, 5.69, -0.913], [-1.519, 4.504, 0.913], [-4.557, 4.504, 0.913], [-1.519, 1.308, 1.02], [-4.557, 1.308, 1.02], [0.0, 0.099, 1.087], [-3.038, 0.099, 1.087], [-1.519, 2.918, 1.897], [-4.557, 2.918, 1.897], [0.0, 2.961, 2.931], [-3.038, 2.961, 2.931], [0.0, 5.772, 3.02], [-3.038, 5.772, 3.02], [-4.557, 0.006, 4.054], [-1.519, 0.006, 4.054], [0.0, 2.826, 4.864], [-3.038, 2.826, 4.864], [-4.557, 1.616, 4.931], [-1.519, 1.616, 4.931], [-4.561, 4.23, 5.068], [-1.518, 4.233, 5.077], [-6.072, 3.043, 6.88], [-3.05, 3.032, 6.895], [-3.051, 5.604, 6.978], [-6.064, 5.623, 7.035], [-1.517, 4.423, 7.072], [-4.557, 4.405, 7.079], [-6.079, 1.466, 7.804], [-3.095, 1.417, 7.775], [-1.566, 1.449, 8.814], [-4.572, 1.455, 8.888], [-1.447, 4.284, 9.03], [-4.542, 4.264, 9.099], [-6.041, 4.945, 10.007], [-2.93, 4.023, 10.132], [-1.39, 1.287, 10.672], [-2.865, 5.725, 11.277], [-4.49, 1.684, 11.216], [0.033, 3.945, 12.02], [-1.528, 5.142, 12.635], [-0.986, 2.524, 13.021], [-2.485, 3.603, 13.749], [-4.511, 1.195, 13.649], [-4.522, 4.615, 13.725], [-1.336, 6.512, 14.064], [-0.036, 3.321, 14.712], [-2.941, 1.713, 14.794], [0.203, 1.448, 15.199], [-1.405, 4.498, 16.114], [-4.332, 2.977, 17.469], [-4.452, 5.899, 17.402], [-1.439, 1.503, 18.541], [-2.919, 4.428, 19.845], [0.075, 4.411, 19.565], [-4.349, 1.566, 20.852]]}, "structure_relaxed_in_r2scan": {"lattice_angstrom": [[0.0, 5.808, 0.0], [-6.077, 0.0, 0.0], [0.632, -0.824, 38.823]], "species": ["Ga", "Mg", "Ga", "O", "La", "La", "O", "O", "Mg", "Mg", "O", "O", "O", "O", "O", "Ga", "Ga", "Ga", "Ga", "O", "O", "O", "O", "Ga", "Ga", "Ga", "Ga", "O", "O", "O", "O", "O", "O", "O", "O", "Ga", "Ga", "Ga", "Ga", "O", "O", "O", "O", "Ga", "Ga", "Ga", "Ga", "O", "O", "O", "O", "O", "O", "O", "O", "Ga", "Ga", "Ga", "Ga", "O", "O", "O", "O", "Ga", "Ga", "Ga", "Ga", "O", "O", "O", "O", "O", "O", "O", "O", "Ga", "Ga", "Ga", "Ga", "O", "O", "O", "O", "Ga", "Ga", "Ga", "O", "La", "O", "Mg", "Mg", "O", "O", "La", "O", "O", "Mg", "Mg", "La", "Mg", "Mg", "La", "Mg", "Mg", "La"], "cartesian_positions_angstrom": [[-1.721, 3.542, -17.339], [-1.762, 0.888, -16.581], [-5.282, 5.177, -16.618], [-2.286, 0.664, -14.451], [-1.428, 4.298, -14.362], [-4.436, 1.5, -14.317], [-5.862, 0.003, -13.288], [0.003, 2.889, -12.963], [-1.215, 1.332, -12.94], [-4.711, 4.319, -12.874], [-3.094, 3.124, -12.964], [-4.543, 1.661, -10.96], [-1.541, 1.529, -11.016], [-4.564, 4.301, -10.925], [-1.505, 4.198, -10.925], [-3.03, 2.941, -10.925], [-0.004, 2.916, -10.845], [-4.561, 0.104, -9.974], [-1.522, -0.038, -9.965], [-3.041, 0.053, -8.954], [-6.08, 0.065, -8.954], [-3.032, 2.9, -8.937], [-6.078, 2.893, -8.912], [-1.527, 2.92, -7.874], [-4.545, 2.927, -7.884], [-3.04, 5.74, -7.02], [-6.075, 5.739, -7.02], [-1.519, 4.53, -6.987], [-4.558, 4.528, -6.982], [-1.521, 1.342, -6.874], [-4.555, 1.344, -6.881], [-3.039, 0.159, -5.037], [0.001, 0.159, -5.038], [-3.038, 2.77, -4.931], [0.0, 2.77, -4.931], [-1.519, 1.561, -4.864], [-4.557, 1.561, -4.864], [-3.038, 4.38, -4.054], [0.0, 4.38, -4.054], [-1.519, 4.423, -3.02], [-4.557, 4.423, -3.02], [-1.519, 1.426, -2.931], [-4.557, 1.426, -2.931], [0.0, 1.469, -1.897], [-3.038, 1.469, -1.897], [-1.519, 4.288, -1.087], [-4.557, 4.288, -1.087], [0.0, 3.079, -1.02], [-3.038, 3.079, -1.02], [0.0, 5.69, -0.913], [-3.038, 5.69, -0.913], [-1.519, 4.504, 0.913], [-4.557, 4.504, 0.913], [-1.519, 1.308, 1.02], [-4.557, 1.308, 1.02], [0.0, 0.099, 1.087], [-3.038, 0.099, 1.087], [-1.519, 2.918, 1.897], [-4.557, 2.918, 1.897], [0.0, 2.961, 2.931], [-3.038, 2.961, 2.931], [0.0, 5.772, 3.02], [-3.038, 5.772, 3.02], [-4.557, 0.006, 4.054], [-1.519, 0.006, 4.054], [0.0, 2.826, 4.864], [-3.038, 2.826, 4.864], [-4.557, 1.616, 4.931], [-1.519, 1.616, 4.931], [-4.56, 4.22, 5.032], [-1.521, 4.222, 5.038], [-6.074, 3.04, 6.849], [-3.049, 3.03, 6.865], [-3.047, 5.613, 6.94], [-6.071, 5.633, 6.96], [-1.517, 4.424, 7.074], [-4.56, 4.415, 7.085], [-6.076, 1.454, 7.783], [-3.095, 1.417, 7.775], [-1.557, 1.447, 8.784], [-4.578, 1.468, 8.858], [-1.455, 4.272, 8.998], [-4.552, 4.304, 9.043], [-6.042, 4.876, 10.028], [-2.953, 3.975, 10.112], [-1.347, 1.158, 10.632], [-2.828, 5.685, 11.207], [-4.463, 1.64, 11.226], [-0.011, 3.928, 11.913], [-1.577, 5.056, 12.626], [-1.029, 2.451, 12.937], [-2.558, 3.506, 13.649], [-4.523, 1.152, 13.638], [-4.548, 4.558, 13.67], [-1.353, 6.441, 14.018], [-0.136, 3.292, 14.589], [-2.942, 1.644, 14.808], [0.181, 1.442, 15.175], [-1.357, 4.443, 16.119], [-4.306, 2.95, 17.536], [-4.431, 5.848, 17.411], [-1.414, 1.478, 18.608], [-2.799, 4.39, 19.982], [0.171, 4.354, 19.708], [-4.19, 1.492, 20.872]]}}, {"contact_face": "(110)", "contact_strains_percent": [3.7, -6.6], "area_angstrom2": 52.9, "formula": "Ga52La8Mg18O87", "electron_barrier_eV": 0.2, "hole_barrier_eV": 3.99, "interface_energy_J_per_m2": -5.86, "rough_electron_barriers_at_the_semiconductors_upper_and_lower_faces_from_the_field_in_its_middle_eV": [0.91, -0.51], "k_mesh": [6, 4, 1], "largest_force_eV_per_angstrom": 0.063, "relaxation_settled": true, "thickest_mixed_layer_angstrom": 5.9, "contact_atoms": 26, "contact_atoms_over_3.6_angstrom_from_the_semiconductors": 1, "structure_from_the_learned_potential": {"lattice_angstrom": [[0.0, 5.808, 0.0], [-9.115, 0.0, 0.0], [-7.172, -1.187, 41.033]], "species": ["O", "Mg", "Mg", "Ga", "O", "Mg", "La", "O", "La", "O", "O", "Mg", "O", "Mg", "Mg", "Ga", "O", "O", "O", "O", "O", "O", "O", "Ga", "O", "Ga", "Ga", "Ga", "Ga", "Ga", "O", "O", "O", "O", "O", "O", "Ga", "Ga", "Ga", "Ga", "Ga", "Ga", "O", "O", "O", "O", "O", "O", "O", "O", "O", "O", "O", "O", "Ga", "Ga", "Ga", "Ga", "Ga", "Ga", "O", "O", "O", "O", "O", "O", "Ga", "Ga", "Ga", "Ga", "Ga", "Ga", "O", "O", "O", "O", "O", "O", "O", "O", "O", "O", "O", "O", "Ga", "Ga", "Ga", "Ga", "Ga", "Ga", "O", "O", "O", "O", "O", "O", "Ga", "Ga", "Ga", "Ga", "Ga", "Ga", "O", "O", "O", "O", "O", "O", "O", "O", "O", "O", "O", "O", "Ga", "Ga", "Ga", "Ga", "Ga", "Ga", "O", "O", "O", "O", "O", "O", "Ga", "Ga", "Ga", "Ga", "Ga", "Ga", "O", "O", "O", "O", "O", "O", "O", "O", "Mg", "O", "Mg", "Mg", "O", "La", "O", "La", "O", "Mg", "Ga", "Ga", "O", "Mg", "Mg", "La", "Mg", "La", "Mg", "Mg", "Mg", "Mg", "La", "Mg", "La"], "cartesian_positions_angstrom": [[-6.49, 4.735, -18.859], [-0.694, 1.583, -17.555], [-5.188, 4.486, -17.33], [-2.248, 4.357, -16.954], [-5.772, 0.45, -16.502], [-7.675, 0.175, -15.814], [-3.704, 1.364, -15.779], [-8.548, 5.725, -14.049], [-1.465, 4.401, -13.834], [-3.425, 0.034, -13.72], [-3.538, 2.774, -13.713], [-4.676, 4.354, -13.163], [-6.02, 0.092, -13.1], [-7.634, 1.445, -13.023], [-7.457, 4.427, -12.983], [-4.618, 1.374, -12.923], [-8.919, 3.017, -12.936], [-6.094, 2.883, -12.851], [-1.588, 4.297, -11.163], [-4.48, 4.194, -11.067], [-4.466, 1.571, -11.04], [-1.572, 1.668, -11.046], [-7.621, 1.577, -11.0], [-0.045, 2.92, -10.968], [-7.578, 4.283, -10.97], [-6.117, 2.927, -10.841], [-2.978, 2.938, -10.707], [-1.529, 0.062, -10.096], [-4.53, 5.76, -10.012], [-7.599, 0.032, -9.952], [-0.048, 0.048, -9.031], [-6.037, 0.056, -9.02], [-3.015, 0.026, -9.024], [-0.027, 2.926, -9.008], [-6.057, 2.891, -8.958], [-3.045, 2.907, -8.862], [-7.622, 2.925, -7.926], [-1.485, 2.927, -7.847], [-4.58, 2.921, -7.814], [-0.009, 5.754, -7.043], [-3.029, 5.74, -7.034], [-6.082, 5.752, -7.032], [-7.601, 4.546, -7.09], [-4.565, 4.549, -7.018], [-1.512, 4.535, -6.998], [-7.6, 1.349, -6.954], [-1.517, 1.337, -6.911], [-4.562, 1.328, -6.904], [-3.037, 0.151, -5.079], [0.014, 0.151, -5.083], [-6.09, 0.15, -5.082], [-3.038, 2.77, -4.931], [0.0, 2.77, -4.931], [-6.076, 2.77, -4.931], [-1.519, 1.561, -4.864], [-7.596, 1.561, -4.864], [-4.557, 1.561, -4.864], [-3.038, 4.38, -4.054], [0.0, 4.38, -4.054], [-6.076, 4.38, -4.054], [-1.519, 4.423, -3.02], [-7.596, 4.423, -3.02], [-4.557, 4.423, -3.02], [-1.519, 1.426, -2.931], [-7.596, 1.426, -2.931], [-4.557, 1.426, -2.931], [0.0, 1.469, -1.897], [-6.076, 1.469, -1.897], [-3.038, 1.469, -1.897], [-1.519, 4.288, -1.087], [-7.596, 4.288, -1.087], [-4.557, 4.288, -1.087], [0.0, 3.079, -1.02], [-6.076, 3.079, -1.02], [-3.038, 3.079, -1.02], [0.0, 5.69, -0.913], [-6.076, 5.69, -0.913], [-3.038, 5.69, -0.913], [-1.519, 4.504, 0.913], [-7.596, 4.504, 0.913], [-4.557, 4.504, 0.913], [-1.519, 1.308, 1.02], [-7.596, 1.308, 1.02], [-4.557, 1.308, 1.02], [0.0, 0.099, 1.087], [-6.076, 0.099, 1.087], [-3.038, 0.099, 1.087], [-1.519, 2.918, 1.897], [-7.596, 2.918, 1.897], [-4.557, 2.918, 1.897], [0.0, 2.961, 2.931], [-6.076, 2.961, 2.931], [-3.038, 2.961, 2.931], [0.0, 5.772, 3.02], [-6.076, 5.772, 3.02], [-3.038, 5.772, 3.02], [-7.596, 0.006, 4.054], [-4.557, 0.006, 4.054], [-1.519, 0.006, 4.054], [0.0, 2.826, 4.864], [-6.076, 2.826, 4.864], [-3.038, 2.826, 4.864], [-7.596, 1.616, 4.931], [-4.557, 1.616, 4.931], [-1.519, 1.616, 4.931], [-7.596, 4.233, 5.053], [-4.555, 4.235, 5.054], [-1.523, 4.235, 5.06], [-6.074, 3.046, 6.885], [-0.01, 3.046, 6.883], [-3.029, 3.044, 6.9], [-6.072, 5.663, 6.994], [-0.006, 5.674, 6.977], [-3.041, 5.678, 7.007], [-7.603, 4.465, 7.007], [-1.524, 4.464, 7.029], [-4.55, 4.456, 7.023], [-6.067, 1.468, 7.858], [-0.013, 1.468, 7.865], [-3.028, 1.472, 7.903], [-7.594, 1.476, 8.905], [-7.601, 4.322, 8.933], [-4.565, 1.48, 8.952], [-1.508, 1.491, 8.966], [-1.52, 4.338, 8.98], [-4.548, 4.343, 8.975], [-9.101, 4.342, 9.964], [-3.033, 4.36, 10.003], [-6.09, 4.385, 9.934], [-7.62, 1.497, 10.822], [-4.54, 1.518, 10.888], [-1.498, 1.575, 10.937], [-9.081, 0.1, 10.969], [-3.03, 0.13, 11.012], [-6.121, 0.115, 10.96], [-9.083, 2.799, 10.997], [-3.032, 2.808, 11.022], [-6.105, 2.825, 10.975], [-4.793, 1.402, 12.852], [-1.28, 1.366, 12.923], [-8.97, 5.669, 12.942], [-7.546, 1.363, 13.016], [-6.076, 2.919, 12.976], [-6.205, 5.727, 12.987], [-7.601, 4.279, 13.329], [-3.099, 5.814, 13.47], [-4.973, 4.38, 13.826], [-9.027, 2.728, 14.241], [-1.14, 4.688, 14.232], [-4.969, 4.244, 15.723], [-1.613, 4.635, 16.129], [-3.466, 0.413, 16.819], [-8.281, 2.194, 16.737], [-0.469, 0.837, 17.332], [-3.075, 2.914, 17.598], [-9.046, 3.638, 18.553], [-2.549, 6.21, 19.5], [-6.273, 1.605, 17.565], [-5.302, 4.671, 18.806], [-3.419, 3.199, 20.547], [-7.902, 6.227, 20.256], [-10.199, 7.583, 21.832], [-6.858, 3.312, 21.942], [-10.052, 4.701, 21.8], [-4.431, 6.006, 22.38]]}, "structure_relaxed_in_r2scan": {"lattice_angstrom": [[0.0, 5.808, 0.0], [-9.115, 0.0, 0.0], [-7.131, -1.188, 41.07]], "species": ["O", "Mg", "Mg", "Ga", "O", "Mg", "La", "O", "La", "O", "O", "Mg", "O", "Mg", "Mg", "Ga", "O", "O", "O", "O", "O", "O", "O", "Ga", "O", "Ga", "Ga", "Ga", "Ga", "Ga", "O", "O", "O", "O", "O", "O", "Ga", "Ga", "Ga", "Ga", "Ga", "Ga", "O", "O", "O", "O", "O", "O", "O", "O", "O", "O", "O", "O", "Ga", "Ga", "Ga", "Ga", "Ga", "Ga", "O", "O", "O", "O", "O", "O", "Ga", "Ga", "Ga", "Ga", "Ga", "Ga", "O", "O", "O", "O", "O", "O", "O", "O", "O", "O", "O", "O", "Ga", "Ga", "Ga", "Ga", "Ga", "Ga", "O", "O", "O", "O", "O", "O", "Ga", "Ga", "Ga", "Ga", "Ga", "Ga", "O", "O", "O", "O", "O", "O", "O", "O", "O", "O", "O", "O", "Ga", "Ga", "Ga", "Ga", "Ga", "Ga", "O", "O", "O", "O", "O", "O", "Ga", "Ga", "Ga", "Ga", "Ga", "Ga", "O", "O", "O", "O", "O", "O", "O", "O", "Mg", "O", "Mg", "Mg", "O", "La", "O", "La", "O", "Mg", "Ga", "Ga", "O", "Mg", "Mg", "La", "Mg", "La", "Mg", "Mg", "Mg", "Mg", "La", "Mg", "La"], "cartesian_positions_angstrom": [[-6.521, 4.81, -18.887], [-0.722, 1.579, -17.514], [-5.334, 4.436, -17.238], [-2.404, 4.357, -16.913], [-5.811, 0.471, -16.48], [-7.713, 0.015, -15.796], [-3.764, 1.338, -15.828], [-8.543, 5.746, -13.99], [-1.473, 4.398, -13.9], [-3.385, 0.016, -13.664], [-3.497, 2.764, -13.589], [-4.668, 4.341, -13.196], [-5.988, 0.106, -13.074], [-7.61, 1.466, -13.056], [-7.45, 4.427, -12.998], [-4.559, 1.349, -12.903], [-8.921, 3.02, -12.895], [-6.087, 2.897, -12.811], [-1.58, 4.291, -11.092], [-4.479, 4.197, -11.025], [-4.462, 1.568, -10.997], [-1.564, 1.67, -10.982], [-7.619, 1.589, -10.976], [-0.046, 2.926, -10.984], [-7.579, 4.292, -10.947], [-6.112, 2.939, -10.853], [-2.978, 2.942, -10.723], [-1.525, 0.06, -10.068], [-4.53, 5.762, -10.001], [-7.597, 0.044, -9.958], [-0.032, 0.054, -8.988], [-6.043, 0.051, -8.985], [-3.019, 0.029, -8.98], [-0.014, 2.934, -8.972], [-6.055, 2.9, -8.936], [-3.04, 2.915, -8.846], [-7.612, 2.93, -7.92], [-1.482, 2.929, -7.853], [-4.573, 2.924, -7.823], [-0.002, 5.746, -7.043], [-3.025, 5.735, -7.034], [-6.077, 5.747, -7.033], [-7.593, 4.537, -7.025], [-4.56, 4.54, -6.97], [-1.508, 4.528, -6.958], [-7.594, 1.351, -6.908], [-1.512, 1.34, -6.877], [-4.559, 1.333, -6.872], [-3.037, 0.158, -5.047], [0.012, 0.158, -5.051], [-6.086, 0.158, -5.05], [-3.038, 2.77, -4.931], [0.0, 2.77, -4.931], [-6.076, 2.77, -4.931], [-1.519, 1.561, -4.864], [-7.596, 1.561, -4.864], [-4.557, 1.561, -4.864], [-3.038, 4.38, -4.054], [0.0, 4.38, -4.054], [-6.076, 4.38, -4.054], [-1.519, 4.423, -3.02], [-7.596, 4.423, -3.02], [-4.557, 4.423, -3.02], [-1.519, 1.426, -2.931], [-7.596, 1.426, -2.931], [-4.557, 1.426, -2.931], [0.0, 1.469, -1.897], [-6.076, 1.469, -1.897], [-3.038, 1.469, -1.897], [-1.519, 4.288, -1.087], [-7.596, 4.288, -1.087], [-4.557, 4.288, -1.087], [0.0, 3.079, -1.02], [-6.076, 3.079, -1.02], [-3.038, 3.079, -1.02], [0.0, 5.69, -0.913], [-6.076, 5.69, -0.913], [-3.038, 5.69, -0.913], [-1.519, 4.504, 0.913], [-7.596, 4.504, 0.913], [-4.557, 4.504, 0.913], [-1.519, 1.308, 1.02], [-7.596, 1.308, 1.02], [-4.557, 1.308, 1.02], [0.0, 0.099, 1.087], [-6.076, 0.099, 1.087], [-3.038, 0.099, 1.087], [-1.519, 2.918, 1.897], [-7.596, 2.918, 1.897], [-4.557, 2.918, 1.897], [0.0, 2.961, 2.931], [-6.076, 2.961, 2.931], [-3.038, 2.961, 2.931], [0.0, 5.772, 3.02], [-6.076, 5.772, 3.02], [-3.038, 5.772, 3.02], [-7.596, 0.006, 4.054], [-4.557, 0.006, 4.054], [-1.519, 0.006, 4.054], [0.0, 2.826, 4.864], [-6.076, 2.826, 4.864], [-3.038, 2.826, 4.864], [-7.596, 1.616, 4.931], [-4.557, 1.616, 4.931], [-1.519, 1.616, 4.931], [-7.597, 4.225, 5.021], [-4.556, 4.226, 5.024], [-1.523, 4.226, 5.025], [-6.073, 3.048, 6.86], [-0.011, 3.046, 6.861], [-3.042, 3.046, 6.868], [-6.075, 5.671, 6.948], [-0.011, 5.679, 6.944], [-3.042, 5.685, 6.951], [-7.605, 4.468, 7.004], [-1.53, 4.466, 7.029], [-4.55, 4.464, 7.026], [-6.076, 1.464, 7.863], [-0.019, 1.464, 7.879], [-3.036, 1.467, 7.897], [-7.598, 1.478, 8.896], [-7.609, 4.333, 8.905], [-4.568, 1.478, 8.922], [-1.522, 1.473, 8.937], [-1.538, 4.35, 8.949], [-4.543, 4.352, 8.95], [-9.116, 4.342, 9.945], [-3.037, 4.364, 10.015], [-6.093, 4.388, 9.914], [-7.63, 1.507, 10.854], [-4.541, 1.501, 10.887], [-1.514, 1.557, 10.955], [-9.1, 0.099, 10.934], [-3.04, 0.122, 11.02], [-6.114, 0.124, 10.918], [-9.106, 2.785, 10.922], [-3.042, 2.778, 10.953], [-6.102, 2.835, 10.932], [-4.818, 1.438, 12.813], [-1.284, 1.375, 12.899], [-9.013, 5.658, 12.919], [-7.566, 1.387, 12.912], [-6.057, 2.973, 12.95], [-6.216, 5.755, 12.966], [-7.598, 4.302, 13.279], [-3.121, 5.935, 13.608], [-4.978, 4.437, 13.833], [-9.0, 2.754, 14.257], [-1.203, 4.633, 14.116], [-5.085, 4.294, 15.751], [-1.486, 4.666, 16.103], [-3.428, 0.369, 16.829], [-8.172, 2.172, 16.639], [-0.349, 0.836, 17.291], [-3.046, 2.946, 17.503], [-8.94, 3.641, 18.49], [-2.587, 6.149, 19.448], [-6.178, 1.565, 17.526], [-5.405, 4.569, 18.82], [-3.478, 3.162, 20.52], [-7.747, 6.268, 20.319], [-10.231, 7.542, 21.837], [-6.858, 3.272, 22.091], [-10.031, 4.653, 21.754], [-4.418, 5.967, 22.426]]}}], "notes_on_the_results": {"notes": ["in cells 1 and 2 one or more of the contact's atoms have at least four O neighbours, as in their oxide, which the mixed layer's thickness can miss; the barrier is that of this reacted interface", "in cells 1 and 2 the two interfaces together hold much more O than the semiconductor's formula gives, as the search could add and remove atoms; a real contact with less O to draw on could have another barrier", "at electron barriers under 0.31 eV the Fermi level is inside r²SCAN's own conduction band, whose electrons may hold the barrier up", "in all of its cells the two crystals have mixed, so the interface isn't abrupt: the barrier there is that of the mixed layer found, and not of the contact's own crystal and face, and the interface energy includes the heat of that reaction, as far as this thin cell and short search let it go", "the search could add or remove atoms at the chemical potentials given, as if from a reservoir, and the interface energy includes what that gained; had the two crystals been their only source, with pure elements left over, the same cells would give −3.65 J/m², or less if those elements reacted in turn", "the valence edge is the highest level on the k-mesh, without spin–orbit coupling, so the gap and the hole barrier may be a little over this method's converged values"]}, "run_times": ["structure search with the learned potential PET-MAD, 2 runs (105 to 165 atoms): 706 to 947 s each on 16 vCPUs (AMD EPYC).", "r²SCAN relaxation, 2 runs (105 to 165 atoms): 122 to 168 s each on 16 vCPUs (AMD EPYC).", "r²SCAN single point (105 atoms): 726 s on 16 vCPUs (Intel Xeon).", "r²SCAN single point (165 atoms): 265 s on 16 vCPUs (Intel Xeon)."]}